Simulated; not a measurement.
{"formula": "Ac3Bi2Te", "space_group": "Immm", "property": "electric field gradients and quadrupole couplings", "method": {"name": "r²SCAN+rVV10", "program": "dft", "known_error": "In our tests on 74 crystals, 83 quadrupole couplings of various elements lay typically 10% from the measured ones, and within 25% four times in five, though small ones can be far off."}, "notes": ["The gradients are for atoms at rest. Vzz is the tensor's principal value of largest size. A coupling is the size of eQVzz/h, for the isotope's tabulated quadrupole moment Q (Stone, IAEA, INDC(NDS)-0833, 2021, and for Bi arXiv:2503.19488). A site's number counts its element's sites in the structure's order. The gradients are calculated with harder PAW data than usual, which can change the gradients at elements other than Bi by about a tenth.", "Spin–orbit coupling is left out, which can move the gradients at and beside Bi and Te. In our tests it moved some heavy elements' by next to nothing, and Bi's in Bi₂Se₃ by over half."], "caution": "Some of these results are doubtful; see the notes after them.", "values": {"sites": {"Ac1": {"Vzz_1e21_V_per_m2": 11.7, "asymmetry": 0.01}, "Ac2": {"Vzz_1e21_V_per_m2": -6.32, "asymmetry": 0.19}, "Bi": {"Vzz_1e21_V_per_m2": -2.46, "asymmetry": 0.95, "Vzz_axis": "along a", "isotope": "209Bi", "quadrupole_coupling_size_MHz": 25.1, "highest_NQR_line_MHz": 3.86}, "Te": {"Vzz_1e21_V_per_m2": 1.81, "asymmetry": 0.22}}}, "structure": {"cell": {"a": 4.819, "b": 6.801, "c": 14.413}, "sites": [["Ac", "2a", 0, 0, 0], ["Ac", "4i", 0, 0, 0.3308], ["Bi", "4j", 0.5, 0, 0.1659], ["Te", "2d", 0.5, 0, 0.5]], "relaxed_in": "r²SCAN+rVV10", "starting_structure": "a calculated one from the Alexandria database"}, "ground_state": {"method": "r²SCAN+rVV10", "program": "dft", "energy_above_hull_meV_per_atom": 0, "magnetic_order": "none"}, "notes_on_the_results": {"notes": ["By Löwdin's projections, Bi's p orbital along the axis of Vzz holds 1.25 electrons, and the two across it 1.25 each on average. These counts move charge from anions to cations, so they compare only between sites with like neighbours, and to about 0.03 electron. In our tests an imbalance of under 0.2 electron followed the gradient poorly.", "At Ac1, Ac2 and Te, a coarser mesh of k-points may change the gradient by up to a quarter, or by 0.04 × 10²¹ V/m² where it is small.", "Where the asymmetry is near 1, Vzz's sign and axis say little."]}, "run_times": {"this_property": ["r²SCAN+rVV10 single point with electric field gradients, 2 runs (6 atoms, 800 eV cutoff): 55 s (960 k-points) and 72 s (1,728 k-points) on 16 vCPUs (Intel Xeon).", "r²SCAN+rVV10 single point (6 atoms, 432 k-points): 63 s on 4 vCPUs (Intel Xeon).", "Together these used 38 vCPU-minutes."]}}